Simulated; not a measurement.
{"formula": "BaSr2Ge3O9", "space_group": "P-1", "property": "refractive index and optical absorption", "method": {"name": "r²SCAN by independent particles, moved to HSE06's gap, without excitons, local fields, phonons or spin–orbit coupling", "program": "dft", "known_error": "In our tests on 54 crystals with direct gaps over 1.2 eV, it missed the refractive index measured below the gap by 3% on average, while Abbe numbers were about a quarter too high, and absorption near the edge was often only half the measured."}, "notes": ["The remaining notes are on the crystal's structure and ground state.", "The gap in r²SCAN is typically 20 to 30% too narrow, by our tests."], "values": {"refractive_index_at_long_wavelengths": 1.73, "electronic_permittivity": 3.0, "refractive_index_at_589_nm": 1.75, "refractive_index_at_589_nm_by_polarisation": {"at 40° from a": 1.75, "at 52° from c": 1.76, "at 39° from b": 1.76}, "birefringence_at_long_wavelengths": 0.014, "birefringence_at_589_nm": 0.014, "abbe_number": 49, "onset_of_direct_absorption_at_1_per_μm_eV": 5.51, "onset_above_band_gap_eV": 0.41, "onset_of_direct_absorption_at_10_per_μm_eV": 6.36, "direct_absorption_at_589_nm_per_μm": 0, "efficiency_of_an_ideal_solar_cell_0.5_μm_thick_by_direct_absorption_percent": 0.0}, "structure": {"cell": {"a": 7.096, "b": 7.099, "c": 10.084, "alpha": 70.09, "beta": 82.9, "gamma": 76.97}, "sites": [["Ba", "2i", 0.0629, 0.1913, 0.1487], ["Sr", "2i", 0.2653, 0.7451, 0.4965], ["Sr", "2i", 0.433, 0.5642, 0.1699], ["Ge", "2i", 0.0951, 0.3472, 0.7849], ["Ge", "2i", 0.2284, 0.2225, 0.5169], ["Ge", "2i", 0.4412, 0.9821, 0.8024], ["O", "2i", 0.0323, 0.3049, 0.6322], ["O", "2i", 0.1002, 0.599, 0.1056], ["O", "2i", 0.1167, 0.1473, 0.4077], ["O", "2i", 0.2257, 0.0975, 0.884], ["O", "2i", 0.234, 0.5308, 0.7472], ["O", "2i", 0.3515, 0.9864, 0.6408], ["O", "2i", 0.3753, 0.3979, 0.4452], ["O", "2i", 0.3795, 0.8746, 0.239], ["O", "2i", 0.4765, 0.2624, 0.0906]], "relaxed_in": "r²SCAN", "starting_structure": "a calculated one from the Open Quantum Materials Database"}, "ground_state": {"method": "r²SCAN", "program": "dft", "energy_above_hull_meV_per_atom": 0, "magnetic_order": "none"}, "notes_on_the_results": {"notes": ["Every transition is moved up by 1.09 eV, which makes the least direct gap 5.09 eV, as in HSE06. That is also its band gap.", "The transition across r²SCAN's least direct gap, at Γ, is weak: its Kane energy 2|p|²/m is 0.19 eV, as a mean over polarisations. The first transition at that point whose mean Kane energy is 1 eV or more lies 0.35 eV higher.", "Direct absorption that is under 1 per μm, but can still matter in a thick piece, begins at the least direct gap of 5.09 eV.", "Some polarisation reaches 1 per μm at 5.46 eV, and at 5.62 eV all of them do, a spread of 0.16 eV. The first polarisation lies at 47° from a and the last at 32° from b, 82° apart.", "Up to 12 eV, the mean ε₂, smoothed, has a peak of 2.9 at 8.4 eV.", "The onsets share the error of HSE06's gap. In our tests on crystals other than halides to which it gave 4 to 6 eV, HSE06 missed 14 measured band gaps by 0.4 eV on average, nearly always too narrow, and 28 edges of absorption by as much, either way."]}, "run_times": {"this_property": ["HSE06 single point with band energies (30 atoms, 18 k-points, bands at 7 k-points): 66 s on 16 vCPUs (AMD EPYC).", "r²SCAN single point with independent-particle optics, 2 runs (30 atoms, 48 k-points): 30 s (1 k-point for the optics, 84 empty bands) and 11 min (126 empty bands) on 16 vCPUs (AMD EPYC).", "Together these used 3.2 vCPU-hours."]}}